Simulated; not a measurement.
{"formula": "La6Co2Ru", "space_group": "C2/m", "property": "plasma frequency and Fermi velocity", "method": {"name": "r²SCAN", "program": "The DFT code and BoltzTraP2 26.3.1", "known_error": "In our tests on 28 metals, its plasma frequencies missed the measured ones by 13% in the median and were mostly too high, most of all in the magnets Fe and FeSn, at 1.7 and 2.6 times the measured."}, "notes": ["BoltzTraP2 interpolated the bands from 1667 irreducible k-points. The sums over the Fermi surface are at 300 K, without spin–orbit coupling. The plasma frequency is Drude's, unscreened. All electrons are taken to have one mean free path λ, which isn't calculated. Correlations that make electrons heavier are left out.", "The remaining notes are on the crystal's structure and ground state.", "r²SCAN puts the magnetic metals Cr, Fe and Co too low in energy beside many of their compounds, so one that has been made can seem unstable, most of all where that element is among its competing phases."], "caution": "The crystal's structure or ground state is in some doubt; see the notes after the results.", "structure": {"cell": {"a": 13.879, "b": 3.97, "c": 9.547, "beta": 84.99}, "sites": [["La", "4i", 0.0767, 0, 0.7147], ["La", "4i", 0.3269, 0, 0.6159], ["La", "4i", 0.3606, 0, 0.9755], ["Co", "4i", 0.2829, 0, 0.2986], ["Ru", "2a", 0, 0, 0]], "relaxed_in": "r²SCAN", "starting_structure": "a calculated one from the Alexandria database"}, "values": {"plasma_frequency_eV": 2.3, "rms_fermi_velocity_1e5_m_per_s": 2.84, "resistivity_times_mean_free_path_1e-16_ohm_m2": 28.5, "lowest_plasma_frequency_eV": 2.05, "highest_plasma_frequency_eV": 2.43, "resistivity_times_mean_free_path_along_best_axis_1e-16_ohm_m2": 26.1, "resistivity_times_mean_free_path_along_worst_axis_1e-16_ohm_m2": 34.5}, "ground_state": {"method": "r²SCAN", "program": "dft", "energy_above_hull_meV_per_atom": 119, "magnetic_order": "none"}, "notes_on_the_results": {"notes": ["The plasma frequency is 2.43 eV along b, 2.39 at 7° from [10−1] and 2.05 at 24° from c, with a root mean square of 2.30. On their own k-mesh, these sums have 0.73 states per eV and atom at the Fermi level.", "The resistivity times λ is 26.1 × 10⁻¹⁶ Ω m² along b, 26.4 at 5° from [10−1] and 34.5 at 26° from [101], with a harmonic mean of 28.5.", "The remaining notes are on the crystal's structure and ground state.", "The crystal's relaxation moved far from the starting structure."]}, "run_times": {"this_property": ["r²SCAN single point with band energies, 8 runs (9 atoms, 180 k-points): from 17 s (bands at 91 k-points) to 46 s (bands at 833 k-points) on 16 vCPUs, summing to 3.9 min.", "BoltzTraP2, band interpolation and Boltzmann transport, 4 runs (9 atoms, 6 bands): from 3 s (91 irreducible k-points) to 16 s (1,667 irreducible k-points) on 4 vCPUs (AMD EPYC), summing to 27 s.", "Together these used 64 vCPU-minutes."]}}